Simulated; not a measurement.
{"formula": "Cd2SiO4", "space_group": "Fddd", "property": "the elastic constants, and the bulk, shear and Young's moduli, in a hybrid", "method": {"name": "small strains in a hybrid, starting from the crystal as relaxed in r²SCANh", "program": "dft", "run_in": "r²SCANh", "as_run": ["The DFT code strained the relaxed crystal in r²SCANh. Its stresses are corrected for a coarse k-mesh by runs of r²SCAN."], "by_quantity": ["bulk modulus: r²SCANh, Hill's mean"], "in_general": "The crystal is strained slightly along each independent direction, in the hybrid that relaxed it and its own magnetic order. Each cell's atoms are relaxed on a coarse k-mesh, and r²SCAN's change of stress on a fine one corrects for that, except in a magnetic or correlated insulator, or where a strain nearly closes r²SCAN's gap. The moduli are Hill's means at 0 K. The DFT code relaxes the crystal and each strained cell's atoms, and gives the stresses. Our own scripts combine them and fit the constants."}, "notes": ["The DFT code strained the relaxed crystal in r²SCANh. Its stresses are corrected for a coarse k-mesh by runs of r²SCAN."], "values": {"bulk_modulus_in_GPa": 133, "shear_modulus_in_GPa": 47, "Young's_modulus_in_GPa": 126}, "structure": {"origin_choice": 2, "cell": {"a": 6.005, "b": 9.799, "c": 11.83}, "sites": [["Cd", "16f", 0.125, 0.4403, 0.125], ["Si", "8a", 0.125, 0.125, 0.125], ["O", "32h", 0.0305, 0.2711, 0.4488]], "relaxed_in": "r²SCANh", "starting_structure": "a calculated one from the Materials Project"}, "notes_on_the_results": {"notes": ["Elastic constants in GPa (atoms relaxed under strains of about 1%, x along a and y in the plane of a and b): C₁₁ = 200, C₁₂ = 70.0, C₁₃ = 140, C₂₂ = 172, C₂₃ = 84.6, C₃₃ = 298, C₄₄ = 25.2, C₅₅ = 58.3, C₆₆ = 43.5.", "A polycrystal, by Hill's mean: bulk modulus 133 GPa, shear modulus 47.0 GPa, Young's modulus 126 GPa, Poisson's ratio 0.34.", "Held at r²SCANh's lattice and not its own, and with its atoms relaxed, r²SCAN gives a bulk modulus of 134 GPa and a shear modulus of 45.9 GPa."]}, "run_times": {"this_calculation": ["r²SCAN relaxation in a fixed cell for the elastic constants, 7 runs (14 atoms, 5×5×5 k-mesh): from 5 s (3 steps) to 16 s (5 steps) on 16 vCPUs, summing to 59 s.", "r²SCANh relaxation in a fixed cell for the elastic constants, 6 runs (14 atoms, 32 k-points): from 12 s (3 steps) to 74 s (4 steps) on 16 vCPUs, summing to 2.4 min.", "r²SCAN single point for the elastic constants, 12 runs (14 atoms): from 4 s (32 k-points) to 12 s (5×5×5 k-mesh) on 4 vCPUs, summing to 95 s.", "Together these used 60 vCPU-minutes."]}}